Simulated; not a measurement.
{"property": "binding of a point defect to a dislocation", "host": "GaN", "host_structure": "wurtzite", "dislocation": "perfect basal screw dislocation", "burgers_vector": "1/3⟨11-20⟩, 3.18 Å long", "line": "⟨11-20⟩", "form": "shuffle set, in the middle of a six-membered ring (rings as seen along the line)", "defect": "interstitial O", "series": ["Interstitials at the perfect basal screw dislocation (shuffle set) in GaN, by defect", "Interstitial O at the dislocations of GaN, by dislocation"], "definition": "The defect's energy in the perfect crystal less that at its best place found at the core, each over the same cell without it, so that a positive value means attraction. The defect is defined by the atoms added and removed, and may take any shape. The main value has the Fermi level at the middle of each method's own gap, and on each side the charge that HSE06 makes stable there, among those found. The cores' own bands keep their filling.", "cell": "A periodic cell of 576 atoms, 12.7 Å long along the line, has two straight dislocations of opposite sign. Each lies 16 Å from the nearest other, and the cell was strained to cancel its mean stress, except along the line. They were begun undissociated, and the cell is too small for widely split partials. One dislocation takes the defect.", "method": "Plane-wave PAW DFT in our DFT code, at 0 K, with no vibrations or spin–orbit coupling. Every run has a cutoff of 330 eV (the middle of its fade, and below the program's default for many elements) and Gaussian smearing of 0.01 eV. r²SCAN relaxed the structures, at its own lattice. The values in HSE06 and a dielectric-dependent r²SCAN hybrid (18.4% exact exchange, which is 1/ε∞ in r²SCAN) are single points on those. Each supercell's energy follows our DFT code's search for lower electronic states, magnetic ones included. The reference is a perfect supercell of 576 atoms with the same length along the line. Forces are under 0.02 eV/Å, at the k-point (¼, ¼, ¼). Charged cells have Kumagai and Oba's correction, with r²SCAN's static permittivity (a mean of 9.9), and the two cells are aligned by the potential at the atoms farthest from the cores. A charge counts only where our own test finds its carriers bound to the defect, and not spread through the cell or along a core. A carrier that only a hybrid's own relaxation would trap is missed.", "search": "At the core the learned potential PET-MAD made 96 relaxations, from unlike hollows and other places and from random leaps. At each charge of the main search another learned potential relaxed 76 starts. In 192 more in all, the interstitial had changed places with a near atom. DFT relaxed 28 structures: the lowest of those, and at other charges its own lowest and some with a bond opened. The perfect crystal was searched likewise, with 24 in DFT.", "known_errors": "This kind of calculation missed its small check against measurements. In Si, r²SCAN binds neutral O 44% and neutral B 90% more strongly than measured, and neutral Au 53% more weakly, though measurements average over sites. A weaker check of sites, mostly against images of nitride alloys, passed with 9 of 10: in eight cases in GaN, AlN and diamond (four from one experiment) r²SCAN puts the solute on the observed side of the core, as its size alone would, and in GaN it picks the dislocation that gathers more Al, but not the one that gathers more Mg. Binding energies in other hosts, and the charge levels, are unchecked. In 15 repeats, a cell with 1.8 times the atoms changed r²SCAN's binding by 0.025 eV (3%) on average, and by up to 0.08 eV (20%) for a charged dopant in GaAs. In 5, a longer line changed it by 0.016 eV (1%) on average. In 29 random cases, two searches from different seeds, one twice as wide and neither with exchanges of atoms, gave main values within 0.05 eV in 25. For a vacancy and an interstitial in SiC they differed by 0.6 and 0.7 eV (19 and 66%). In 6 cases the energy at some charge differed by over 0.1 eV, so the other charges and the levels are less sure. On 67 bindings in 14 semiconductors, r²SCAN in VASP differed by 0.024 eV (2%) on average, and at most by 0.18 eV (43%), for Cu in InP. That leaves out five in which VASP ended in another spin state, and those in which it gave no value. In 58 tests of r²SCAN, PBEsol and RPBE on small cells, these settings gave forces within 0.5% of those at 600 eV with the default cores.", "doubts": ["Some of these results are doubtful; see the notes after them."], "charge": {"at_the_core": 0, "in_the_perfect_crystal": 0}, "binding_energy_eV": {"r²SCAN": 3.78, "HSE06": 3.8, "dielectric-dependent r²SCAN hybrid": 3.88}, "agreement": "All find attraction. They span 0.10 eV, or 3% of their mean size.", "by_charge": {"+2": {"r²SCAN at the core": "3 Ga at 1.89–2.00 Å, 0.0 μB, and metastable, as freeing carriers to a band gains 0.18 eV", "r²SCAN in the perfect crystal": "4 Ga at 2.00–2.04 Å, 2.0 μB"}, "+1": {"r²SCAN at the core": "3 Ga at 1.88–2.00 Å, 1.0 μB", "r²SCAN in the perfect crystal": "4 Ga at 1.97–2.12 Å, 1.0 μB", "binding_eV": {"r²SCAN": 3.66, "HSE06": 3.71}}, "0": {"r²SCAN at the core": "3 Ga at 1.87–2.02 Å, 0.0 μB", "r²SCAN in the perfect crystal": "1 N + 1 Ga at 1.46–1.81 Å, 0.0 μB", "binding_eV": {"r²SCAN": 3.78, "HSE06": 3.8}}, "−1": {"r²SCAN at the core": "3 Ga at 1.81–2.07 Å, 1.0 μB, but not stable while the clean core is neutral, so the core itself may hold these carriers", "r²SCAN in the perfect crystal": "3 Ga + 1 N at 1.80–2.12 Å, 1.0 μB, and metastable, as freeing carriers to a band gains 0.39 eV"}, "−2": {"r²SCAN at the core": "3 Ga at 1.79–1.91 Å, 0.0 μB, but not stable while the clean core is neutral, so the core itself may hold these carriers", "r²SCAN in the perfect crystal": "3 Ga at 1.88 Å, 0.0 μB"}}, "charge_levels": {"about": "Transitions between the charges that count, in eV above the perfect crystal's valence edge, so with no shallow, hydrogen-like ones. HSE06 has only the charges that r²SCAN makes stable, or nearly so, in or near its gap, at the core or in the crystal. The core's are given only within the window in which the clean core stays neutral, as judged by the clean array's bands and by opening a bond to trap two carriers, with like trials of one. Here it's narrowed by a deeper trap, which separate runs found by relaxing a guest's charged form without the guest.", "r²SCAN": {"crystal's_gap": 2.37, "in_the_perfect_crystal": {"+2/0": 1.01, "0/−2": 2.15}, "window": [0.16, 2.15], "at_the_core": {"+1/0": 0.87}, "binding_eV_with_the_Fermi_level_at_the_window's_ends": [2.8, 3.78]}, "HSE06": {"crystal's_gap": 3.21, "in_the_perfect_crystal": {"+2/0": 1.51, "0/−2": 2.82}, "window": [0.24, 2.98], "at_the_core": {"+2/+1": 0.37, "+1/0": 1.41}, "binding_eV_with_the_Fermi_level_at_the_window's_ends": [2.54, 3.47]}}, "by_place": {"about": "r²SCAN's binding at each unlike place that it relaxed, with the charge 0 there and in the perfect crystal.", "columns": ["x from the core's middle (Å)", "y", "the clean site's volume (% over the crystal's)", "nearest atoms", "binding (eV)"], "rows": [[1.3, 1.0, 0.7, "3 Ga at 1.87–2.02 Å", 3.78], [-1.7, 1.5, 0.9, "3 Ga at 1.89–2.03 Å", 3.77], [1.0, 1.4, 1.2, "3 Ga at 1.88–2.01 Å", 3.77], [-1.1, -1.4, 1.4, "3 Ga at 1.89–2.07 Å", 3.77], [0.7, 1.2, 1.5, "1 N + 2 Ga at 1.46–1.92 Å", 2.7], [-0.6, -1.2, 1.8, "1 N + 1 Ga at 1.45–1.90 Å", 2.69], [1.0, 0.8, 1.5, "1 N + 2 Ga at 1.46–1.92 Å", 2.65], [-1.7, 0.9, 0.6, "1 N + 1 Ga at 1.45–1.90 Å", 2.52]]}, "structures_in_r²SCAN": {"about": "Of the main states. Atoms are given in Å from the guest, with z along the line, and at the core y normal to (0001). The crystal's nearest neighbours are 1.95 Å apart. An interstitial's clean site is the six nearest atoms of the clean cell. A Löwdin charge depends on its basis, and suits only a comparison of the two places.", "clean_core": {"period_ang": 3.18, "in_6.37_ang_of_line": {"rings_of_3_4_5_or_7_atoms": {}, "atoms_without_their_four_usual_neighbours": {}}, "shortest_and_longest_bonds_ang": {"Ga–N": [1.9, 2.14]}, "least_and_greatest_bond_angle_deg": [91, 130]}, "at_the_core": {"ang_from_the_core's_middle": 1.6, "clean_site's_Voronoi_volume_percent_over_the_crystal's": 0.7, "electron's_potential_energy_at_the_clean_site_over_the_far_atoms'_eV": -0.13, "nearest_atoms": "3 Ga at 1.87–2.02 Å", "host_atoms_that_moved_over_0.3_bonds": 2, "Lowdin_charge_e": -0.7, "moment_added_to_the_cell_muB": 0.0, "atoms": ["O 0.00 0.00 0.00", "Ga 0.84 0.78 -1.48", "Ga -0.19 -1.89 -0.64", "Ga 0.84 0.78 1.66", "N -0.52 -0.06 2.63", "Ga -2.12 0.71 1.49", "N 0.75 -2.53 0.94", "N -0.29 0.11 -2.90", "N -2.95 0.12 -0.19", "Ga -2.03 0.76 -2.02", "N 0.73 2.68 -1.03", "N 2.62 0.11 -1.55", "N 2.60 0.10 1.63", "Ga -0.27 -1.97 2.47", "N -2.00 -2.45 -1.22", "Ga -0.25 3.33 0.62", "Ga 2.56 -1.85 1.26", "N 0.77 -2.48 -2.21", "N 0.74 2.67 2.15"]}, "in_the_perfect_crystal": {"nearest_atoms": "1 N + 1 Ga at 1.46–1.81 Å", "host_atoms_that_moved_over_0.3_bonds": 0, "Lowdin_charge_e": -0.47, "moment_added_to_the_cell_muB": 0.0, "relaxation_volume_from_the_cell's_pressure_ang3": 10.5, "atoms": ["O 0.00 0.00 0.00", "N 0.39 1.24 0.66", "Ga 0.30 -1.71 0.52", "Ga -0.66 1.43 -1.15", "N -0.65 -2.07 -1.13", "Ga -0.63 1.45 2.24", "Ga 2.27 1.45 0.58", "N 0.31 0.71 -2.67", "N -2.47 0.71 -1.08", "Ga -2.42 -1.26 -1.06", "Ga 0.30 -1.26 -2.62", "N -0.61 -1.97 2.17", "N 2.19 -1.96 0.56", "N -2.42 0.71 2.13", "N 3.07 0.71 -1.03", "Ga -2.42 -1.25 2.12", "Ga 3.06 -1.25 -1.03"]}}, "notes_on_the_results": {"doubts": ["Atoms over two bonds from the defect moved by up to 0.7 Å, so the core has shifted or been rebuilt, and the value holds for one defect in each 13 Å of line."]}, "run_times": ["r²SCAN relaxation of the host alone in the dipole's cell, with a search for lower electronic states, in our DFT code (576 atoms): 417 s on 32 vCPUs (AMD EPYC).", "a search of a defect's sites and shapes, with the learned potential PET-MAD, 2 runs (576 atoms): 435 to 518 s each on 16 vCPUs (Intel Xeon).", "r²SCAN relaxation of the defect in the dipole's cell, with a search for lower electronic states, in our DFT code, 28 runs (577 atoms): 29 to 354 s each on one H100.", "relaxations with a learned potential, and not DFT, 17 runs (577 atoms): 12 to 32 s each on one shared H100.", "r²SCAN relaxation of the host after the guest has left, in the dipole's cell, with a search for lower electronic states, in our DFT code, 10 runs (576 atoms): 31 to 56 s each on one H100.", "HSE06 single point of the defect in the dipole's cell, with a search for lower electronic states, in our DFT code, 4 runs (577 atoms): 67 to 91 s each on one H100.", "HSE06 single point of the host alone in the dipole's cell, with a search for lower electronic states, in our DFT code (576 atoms): 57 s on one H200.", "r²SCAN relaxation of carriers that the clean core traps, in the dipole's cell, with a search for lower electronic states, in our DFT code, 4 runs (576 atoms): 450 to 2,179 s each on 32 vCPUs (AMD EPYC, Intel Xeon).", "dielectric-dependent r²SCAN hybrid single point of the defect in the dipole's cell, with a search for lower electronic states, in our DFT code (577 atoms): 76 s on one H100.", "dielectric-dependent r²SCAN hybrid single point of the host alone in the dipole's cell, with a search for lower electronic states, in our DFT code (576 atoms): 71 s on one H200.", "r²SCAN relaxation of the host alone in the perfect supercell, with a search for lower electronic states, in our DFT code (576 atoms): 513 s on 32 vCPUs (AMD EPYC).", "r²SCAN relaxation of the defect in the perfect supercell, with a search for lower electronic states, in our DFT code, 24 runs (577 atoms): 31 to 149 s each on one H100.", "HSE06 single point of the defect in the perfect supercell, with a search for lower electronic states, in our DFT code, 4 runs (577 atoms): 66 to 78 s each on one H100.", "HSE06 single point of the host alone in the perfect supercell, with a search for lower electronic states, in our DFT code (576 atoms): 57 s on one H200.", "dielectric-dependent r²SCAN hybrid single point of the defect in the perfect supercell, with a search for lower electronic states, in our DFT code (577 atoms): 77 s on one H100.", "dielectric-dependent r²SCAN hybrid single point of the host alone in the perfect supercell, with a search for lower electronic states, in our DFT code (576 atoms): 70 s on one H200."]}